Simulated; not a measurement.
{"what": "The least recoil energy that knocks Ti off a surface, as in sputtering and in the ion step of plasma atomic layer etching", "surface": "bare C54-TiSi₂(001)", "kick": "It's given to the Ti atom, along the outward normal.", "series": "Other records change the material, its ending, the modifier, its coverage, the kicked atoms or the angle.", "method": "Born–Oppenheimer molecular dynamics in plane-wave PAW DFT, with r²SCAN in VASP, a cutoff of 400 eV and no dipole correction. It has a shifted 2×2 mesh, Gaussian smearing of 0.2 eV, whose free energy it follows, and the PAW files Si and Ti_pv.", "search": "The kicked atoms are given one common velocity, and the rest start still, at 0 K. Velocity Verlet moves them on VASP's forces, with no thermostat and a time step that keeps each move under about 0.1 Å. As bonds stretch, the electrons are solved again from spin-polarised starts, and a lower state is taken. A trial near the threshold then goes back to about where that state became the lower. The energy that it still gains is added to the outward motion of the kicked atoms and their ligands. A trial ends once the leading atom has turned back, or has come clear, with whatever it carries, by 2.5 Å more than the covalent radii's sum and at least 4 Å, or by 0.8 Å less once it's over the whole slab and pulled by under 0.2 eV/Å. One that does neither in 1.6 ps or 700 steps, or that nears the slab's next image, counts as not leaving. One that is clear counts as leaving if it has energy to spare. That is its kinetic energy along the normal, less the binding that remains and the numerical drift of the total energy, of which a hot molecule, or one with atoms that weren't kicked, is charged only its rise's share. The binding comes from the slab and the fragment calculated apart, each neutral and as it stands. Kicks are tried until one that takes it off and one that doesn't lie within 6%. That assumes that a stronger kick never does less, which can fail where the atom runs into others or can take them with it. Where that seemed likely, a weaker kick was tried too.", "limits": "This is one site and one direction, and counts only the first flight. What leaves is taken to be neutral, and the electrons stay in their lowest state that was found. Their total spin is free to change, which a real flight may be too quick for, and would then cost more. There are no vibrations, which would spread the threshold, and no spin–orbit coupling, which would lower it for a heavy open-shell atom. It isn't the ion energy at which sputtering begins, since an ion passes on only part of its energy, and that has to be turned outwards.", "check_against_measurements": "Three thresholds in r²SCAN were checked against electron-beam damage. A threshold's largest part is the energy to free an atom, which was checked by 24 elements' cohesive energies, without zero-point or spin–orbit terms. In r²SCAN those are a mean of 0.36 eV (6%) off, and the differences between elements 0.51 eV (25%), of which 94% have the right sign. The three thresholds meet the marks that were set beforehand, and those differences miss theirs, of 20%. Neither check has a surface of this sort, so it's unchecked.", "slab": "Ti₃₂Si₆₄, over 157 Å². The slab was cut from the bulk crystal, with 4 atomic layers. The lowest 2 are held at the bulk's places. This four-layer slab takes a slight (2×1) distortion, which is calculated and not a measured one. A search found a rearranged form of the unmodified surface that r²SCAN+rVV10 puts 1.05 eV a cell lower, which wasn't used. Its lattice is r²SCAN+rVV10's, from our DFT code. Its free atoms were relaxed in r²SCAN in VASP, to a largest force of 0.03 eV/Å.", "threshold_in_r²SCAN": {"eV": 6.94, "between_eV": [6.862, 7.239], "found": "where the spare energy vanishes, by interpolation", "the_Ti_leaves_just_above_it_as": "Ti", "ratio_to_the_frozen_removal_energy": 1.06}, "the_kicked_atoms": {"about": "In r²SCAN, before the kick. Bonds are judged by distance, up to 1.25 times the covalent radii's sum, but none is counted between a compound's cations, and only one for an H on a non-metal. Bader's charges scatter by about 0.1 e between like atoms.", "kicked_mass_Da": 47.9, "depth_of_the_Ti_under_the_highest_atom_Å": 0.07, "bonds_to_the_rest_Å": {"Ti–Ti": [3.08, 3.26], "Ti–Si": [2.51, 2.57, 2.58, 2.7, 2.77, 2.79, 2.8, 2.86]}, "Bader_charges_e": {"the_kicked_Ti": 1.18, "mean_of_the_atoms_that_hold_it": {"Si": -0.59, "Ti": 1.19}}}, "frozen_removal_energy": {"about": "The energy to take the kicked atoms far away with every atom frozen, theirs and the slab's, as single points on the r²SCAN structure. The slab and the free atoms are each neutral, and each the lowest that a few starting spins led to. The other methods start from r²SCAN's electronic states, and only rVV10 has long-range dispersion. Nothing relaxes, so it's more than a desorption energy.", "eV": {"r²SCAN": 6.58, "r²SCAN+rVV10": 6.82, "PBEsol": 7.75, "RPBE": 6.51}, "the_methods": "agree that it costs energy", "spread_eV": 1.23, "spread_%_of_r²SCAN's": 18.8, "moments_in_r²SCAN_μB": {"free Ti": 4, "the slab that is left": 0.0}, "note": "That is r²SCAN's lowest state of the free atom, but the real one's has 2 unpaired electrons, by ASE's table."}, "trials_in_r²SCAN": [{"kick_eV": 6.862, "outcome": "Ti comes clear, but would fall back", "after_fs": 196, "steps_calculated": 69, "highest_rise_Å": 4.38, "kinetic_energy_along_the_normal_eV": 0.16, "binding_that_remains_eV": 0.29, "spare_eV": -0.08, "gained_by_changes_of_spin_state_eV": 0.03, "drift_of_the_total_energy_%_of_the_kick": -0.6}, {"kick_eV": 7.239, "outcome": "Ti leaves", "after_fs": 155, "steps_calculated": 54, "highest_rise_Å": 4.39, "kinetic_energy_along_the_normal_eV": 0.57, "binding_that_remains_eV": 0.31, "spare_eV": 0.3, "gained_by_changes_of_spin_state_eV": 0.01, "drift_of_the_total_energy_%_of_the_kick": -0.6}, {"kick_eV": 9.505, "outcome": "Ti leaves", "after_fs": 103, "steps_calculated": 51, "highest_rise_Å": 4.55, "kinetic_energy_along_the_normal_eV": 2.96, "binding_that_remains_eV": 0.3, "spare_eV": 2.64, "gained_by_changes_of_spin_state_eV": 0.06, "drift_of_the_total_energy_%_of_the_kick": 0.2}], "the_slowest_flight_that_left": {"about": "In r²SCAN, after the kick of 7.239 eV. The rise, the kinetic energy and the pull are along the normal, for the centre of mass of the kicked atoms with any ligands that hung on them, less any that have broken away. Their moment is that within the PAW spheres, which hold only part of it.", "columns": ["fs", "rise_Å", "kinetic_energy_eV", "the_cell's_potential_energy_eV", "pull_back_eV_per_Å", "moment_μB"], "rows": [[9.79, 0.52, 6.41, 0.82, 2.63, 0.0], [20.92, 1.05, 5.14, 1.99, 2.3, 1.46], [33.46, 1.59, 3.88, 3.14, 2.34, 1.85], [45.49, 2.03, 2.92, 4.0, 1.96, 2.07], [62.5, 2.56, 1.99, 4.97, 1.53, 2.22], [79.49, 3.0, 1.41, 5.6, 1.09, 2.3], [103.02, 3.51, 0.95, 6.02, 0.75, 2.38], [130.84, 4.01, 0.68, 6.11, 0.4, 2.43]], "hardest_pull_eV_per_Å": 2.87, "at_a_rise_of_Å": 0.61, "as_Ti_comes_clear": {"angle_from_the_normal_deg": 15, "kinetic_energy_of_its_sideways_motion_eV": 0.04, "kinetic_energy_of_the_slab_eV": 0.46, "largest_move_of_an_atom_of_the_slab_Å": 0.37}}, "least_energy_of_a_particle_that_could_give_the_kick": {"about": "By the kinematics of one elastic head-on collision, from the r²SCAN threshold. They hold only for one direct hit from behind the atom, as by an electron that has crossed a thin foil, and aren't thresholds for a plasma's ions.", "an_ion_eV": {"He": 24.4, "Ne": 8.32, "Ar": 7.0, "Kr": 7.5, "Xe": 8.87}, "an_electron_keV": 134.0}, "tests_of_the_method": {"The frozen removal energy in r²SCAN on a Γ-centred 3×3 mesh": {"eV": 6.57, "difference_eV": 0.0, "difference_%": -0.1}, "The frozen removal energy in r²SCAN with harder or semicore PAW files at 600 eV": {"eV": 6.58, "difference_eV": 0.0, "difference_%": 0.0}}, "structure": {"about": "In Å, with atoms counted from 0.", "cell": [[12.547, 0.0, 0.0], [-1.763, 12.492, 0.0], [0.0, 0.0, 20.5]], "symbols": ["Ti", "Ti", "Ti", "Ti", "Ti", "Ti", "Ti", "Ti", "Si", "Si", "Si", "Si", "Si", "Si", "Si", "Si", "Si", "Si", "Si", "Si", "Si", "Si", "Si", "Si", "Ti", "Ti", "Ti", "Ti", "Ti", "Ti", "Ti", "Ti", "Si", "Si", "Si", "Si", "Si", "Si", "Si", "Si", "Si", "Si", "Si", "Si", "Si", "Si", "Si", "Si", "Ti", "Ti", "Ti", "Ti", "Ti", "Ti", "Ti", "Ti", "Si", "Si", "Si", "Si", "Si", "Si", "Si", "Si", "Si", "Si", "Si", "Si", "Si", "Si", "Si", "Si", "Ti", "Ti", "Ti", "Ti", "Ti", "Ti", "Ti", "Ti", "Si", "Si", "Si", "Si", "Si", "Si", "Si", "Si", "Si", "Si", "Si", "Si", "Si", "Si", "Si", "Si"], "positions": [[3.15, 5.465, 2.0], [6.727, 2.342, 2.0], [-0.428, 8.588, 2.0], [8.542, 11.711, 2.0], [2.242, 0.781, 2.0], [4.057, 10.15, 2.0], [11.212, 3.904, 2.0], [7.634, 7.027, 2.0], [0.43, 5.992, 2.0], [4.008, 2.869, 2.0], [9.4, 9.115, 2.0], [5.822, 12.238, 2.0], [12.07, 1.307, 2.0], [1.338, 10.676, 2.0], [8.493, 4.43, 2.0], [4.915, 7.553, 2.0], [6.776, 9.623, 2.0], [10.354, 6.5, 2.0], [4.962, 0.254, 2.0], [1.384, 3.377, 2.0], [2.292, 8.062, 2.0], [5.869, 4.939, 2.0], [-1.286, 11.184, 2.0], [9.447, 1.816, 2.0], [0.907, 4.684, 4.127], [4.485, 1.562, 4.127], [9.877, 7.808, 4.127], [6.299, 10.93, 4.127], [5.392, 6.246, 4.127], [8.97, 3.123, 4.127], [1.814, 9.369, 4.127], [0.0, 0.0, 4.127], [3.627, 4.158, 4.127], [7.204, 1.035, 4.127], [0.049, 7.281, 4.127], [9.019, 10.404, 4.127], [0.956, 11.965, 4.127], [4.534, 8.842, 4.127], [11.689, 2.596, 4.127], [8.112, 5.719, 4.127], [7.158, 8.334, 4.127], [10.735, 5.211, 4.127], [3.58, 11.457, 4.127], [1.765, 2.088, 4.127], [2.673, 6.773, 4.127], [6.25, 3.65, 4.127], [-0.905, 9.896, 4.127], [9.828, 0.527, 4.127], [2.696, 3.123, 6.246], [6.274, 0.0, 6.246], [-0.882, 6.246, 6.246], [8.088, 9.369, 6.246], [7.181, 4.684, 6.349], [10.758, 1.561, 6.35], [3.603, 7.808, 6.35], [0.026, 10.931, 6.35], [-0.04, 3.704, 6.292], [3.538, 0.581, 6.292], [8.93, 6.826, 6.293], [5.353, 9.949, 6.293], [4.484, 5.176, 6.262], [8.062, 2.053, 6.263], [0.907, 8.299, 6.262], [9.876, 11.422, 6.263], [9.877, 4.194, 6.262], [0.907, 1.07, 6.262], [6.3, 7.316, 6.262], [2.722, 10.439, 6.262], [1.854, 5.666, 6.292], [5.431, 2.543, 6.293], [10.824, 8.788, 6.293], [7.246, 11.911, 6.293], [0.363, 2.39, 8.397], [2.179, 11.76, 8.397], [9.334, 5.514, 8.398], [5.755, 8.636, 8.397], [5.027, 3.855, 8.398], [8.606, 0.733, 8.397], [1.451, 6.979, 8.398], [10.42, 10.101, 8.398], [3.115, 1.945, 8.468], [4.932, 11.313, 8.468], [-0.46, 5.067, 8.468], [8.507, 8.19, 8.468], [7.711, 3.157, 8.393], [11.292, 0.034, 8.393], [4.135, 6.28, 8.392], [0.558, 9.404, 8.393], [10.225, 3.089, 8.393], [-0.506, 12.459, 8.393], [6.648, 6.211, 8.393], [3.071, 9.336, 8.393], [2.274, 4.302, 8.468], [5.854, 1.178, 8.468], [11.245, 7.424, 8.468], [7.667, 10.547, 8.468]], "held_atoms": [0, 1, 2, 3, 4, 5, 6, 7, 8, 9, 10, 11, 12, 13, 14, 15, 16, 17, 18, 19, 20, 21, 22, 23, 24, 25, 26, 27, 28, 29, 30, 31, 32, 33, 34, 35, 36, 37, 38, 39, 40, 41, 42, 43, 44, 45, 46, 47], "kicked_atoms": [72], "direction_of_the_kick": [0, 0, 1], "moves_of_over_0.2_Å_by_the_end_of_the_trial_at_7.239_eV": {"Si 56": [0.12, -0.09, 0.18], "Ti 72": [0.23, 0.28, 4.39], "Si 82": [-0.11, 0.18, 0.11], "Si 92": [-0.36, 0.03, -0.08]}}, "run_times": ["r²SCAN relaxation in VASP (96 atoms): 1,494 s on 32 vCPUs (AMD EPYC).", "single point in VASP (r²SCAN), 9 runs (95 to 96 atoms): 449 to 2,102 s each on 32 vCPUs (AMD EPYC, Intel Xeon).", "single points of a free atom or molecule in VASP, in several spin states (r²SCAN), 2 runs (1 atoms): 1,944 to 1,972 s each on 16 vCPUs (AMD EPYC, Intel Xeon).", "a leg of a r²SCAN trajectory in VASP, 16 runs (96 atoms): 4,637 to 15,125 s each on 32 vCPUs (AMD EPYC, Intel Xeon).", "single points in VASP (r²SCAN, r²SCAN+rVV10, PBEsol, RPBE), 2 runs (95 to 96 atoms): 491 to 495 s each on 32 vCPUs (AMD EPYC, Intel Xeon).", "single points of a free atom or molecule in VASP, in several spin states (r²SCAN, r²SCAN+rVV10, PBEsol, RPBE) (1 atoms): 1,097 s on 16 vCPUs (AMD EPYC).", "r²SCAN single point in VASP, with Bader's charges by critic2 (96 atoms): 591 s on 32 vCPUs (AMD EPYC)."]}